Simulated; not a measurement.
{"formula": "LaSc5Ru4", "space_group": "P4/mmm", "property": "Bader charges", "method": {"name": "r²SCAN, with Bader's analysis of the density", "program": "our DFT code", "known_error": "In our tests on over 100 crystals, our DFT code's and VASP's mean charges of an element differed by 0.01 e in the median, and by about 0.3 e at most, in perchlorates, where our DFT code's match a calculation with all the electrons."}, "notes": ["Sites are numbered by element in the order of the structure's list, and are given only where an element's atoms differ by 0.05 e or more.", "A Bader charge is not an oxidation state: in a salt it's usually smaller, and in an alloy it also counts how the atoms share the space.", "Our own script averages the atoms' charges, and gives any maximum of the density on a bond between two like atoms of a non-metal or metalloid to those atoms.", "Electrons between the atoms, as in an electride, count as an atom's unless the density has a maximum there."], "structure": {"cell": {"a": 3.229, "c": 18.42}, "sites": [["La", "1a", 0, 0, 0], ["Sc", "1d", 0.5, 0.5, 0.5], ["Sc", "2h", 0.5, 0.5, 0.1611], ["Sc", "2h", 0.5, 0.5, 0.3292], ["Ru", "2g", 0, 0, 0.2383], ["Ru", "2g", 0, 0, 0.4133]], "relaxed_in": "r²SCAN", "starting_structure": "a calculated one from the Alexandria database"}, "values": {"mean_charges_e": {"La": -0.21, "Sc": 1.41, "Ru": -1.71}, "charges_of_unlike_sites_e": {"Sc1": 1.49, "Sc2": 1.28, "Sc3": 1.49, "Ru1": -1.88, "Ru2": -1.53}, "mean_basin_volumes_Å3": {"La": 35.9, "Sc": 11.5, "Ru": 24.7}}, "ground_state": {"method": "r²SCAN", "program": "our DFT code", "energy_above_hull_meV_per_atom": 45, "magnetic_order": "none"}, "run_times": {"this_property": ["Our DFT code, r²SCAN single point with Bader charges (10 atoms, 484 k-points): 31 s on 4 vCPUs (AMD EPYC)."]}}